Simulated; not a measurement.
{"formula": "LiCu5Br6", "space_group": "P3m1", "property": "spin–orbit splittings at the band edges", "method": {"name": "r²SCAN with spin–orbit coupling", "program": "dft", "known_error": "In our tests on 11 semiconductors with no atom heavier than tellurium, r²SCAN's split-off energies were typically 5% under the measured ones (in Carrier and Wei, arXiv:cond-mat/0403409), while its gaps are usually too narrow, and its spin splittings have had only one test against measurement (Sakano et al., arXiv:1205.3005)."}, "notes": ["The bands, and so the gap, were made self-consistent with spin–orbit coupling, with no atom moved.", "The remaining notes are on the crystal's structure and ground state.", "r²SCAN binds monovalent Cu in halides too weakly against divalent Cu and the metal, by 0.3 to 0.5 eV for each Cu atom in our tests against measurement. So it makes the real CuCl, CuBr and CuI unstable, and halides with less Cu too stable.", "r²SCAN+rVV10 puts Cu's and Ag's filled d levels too high, so such a compound's gap is typically 1 to 2 eV too narrow, and can close."], "values": {"r²SCAN_gap_without_the_coupling_eV": 1.52, "r²SCAN_gap_with_the_coupling_eV": 1.5, "valence_top_at": "Γ", "conduction_bottom_at": "Γ", "valence_spin_splitting_meV": 0, "valence_spin_splitting_coefficient_α_eV_Å": "under 0.05", "conduction_spin_splitting_meV": 0, "conduction_spin_splitting_coefficient_α_eV_Å": "under 0.05"}, "structure": {"cell": {"a": 3.931, "c": 19.708}, "sites": [["Li", "1a", 0, 0, 0], ["Cu", "1a", 0, 0, 0.3232], ["Cu", "1a", 0, 0, 0.6587], ["Cu", "1b", "1/3", "2/3", 0.2549], ["Cu", "1b", "1/3", "2/3", 0.5906], ["Cu", "1c", "2/3", "1/3", 0.9143], ["Br", "1a", 0, 0, 0.1992], ["Br", "1a", 0, 0, 0.5347], ["Br", "1a", 0, 0, 0.87], ["Br", "1b", "1/3", "2/3", 0.3789], ["Br", "1b", "1/3", "2/3", 0.7145], ["Br", "1c", "2/3", "1/3", 0.0404]], "relaxed_in": "r²SCAN+rVV10", "starting_structure": "a calculated one, made by putting other elements into a structure from the Materials Project or the Crystallography Open Database and relaxing it with the learned potential PET-OMat"}, "ground_state": {"method": "r²SCAN+rVV10", "program": "dft", "energy_above_hull_meV_per_atom": 57, "magnetic_order": "none"}, "notes_on_the_results": {"notes": ["Without the coupling, neither edge is a threefold level that lies clear of the other bands, so no split-off energy is given.", "Spins at the valence edge: the band's two branches lie within 1 meV of each other. Near Γ they have no splitting that is linear in k, or one with a coefficient under 0.05 eV Å.", "Spins at the conduction edge: the band's two branches lie within 1 meV of each other. Near Γ they have no splitting that is linear in k, or one with a coefficient under 0.05 eV Å. The fit gives about 0.007, which is too small to be resolved here."]}, "run_times": {"this_property": ["r²SCAN single point, 2 runs (12 atoms): 12 s (36 k-points) and 31 s (200 k-points) on 4 vCPUs (Intel Xeon).", "r²SCAN single point with band energies, 2 runs (12 atoms, 36 k-points): 13 s (bands at 3 k-points) and 39 s (bands at 55 k-points) on 4 vCPUs (Intel Xeon).", "r²SCAN+SOC single point with band energies (12 atoms, 36 k-points, with a search for the band edges over many further k-points): 74 s on 16 vCPUs (Intel Xeon).", "Together these used 26 vCPU-minutes."]}}